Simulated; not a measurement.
{"molecule": "RhCp(CO)2", "what": "The cross section and rate for the ionisation of dicarbonyl(cyclopentadienyl)rhodium by electrons, with its polarisability, in the gas", "formula": "C7H5O2Rh", "ligands": {"Cp": "cyclopentadienyl", "CO": "carbonyl"}, "about": "Each species is calculated as one molecule in vacuum, in its lowest form found. Molecules are chosen to fill series, and some have never been made.", "series": ["The ions of MCp(CO)2, in the gas", "The ions of Rh(CO)2X, in the gas", "The ions of RhCp(CO)ₙ, in the gas"], "method": {"structure": "The lowest form found of the neutral, a singlet, from starts that the learned potential OrbMol-v2 proposed. It was relaxed in ωB97X-D3(BJ), in PySCF.", "cross_section": "The binary-encounter-Bethe (BEB) model of Kim and Rudd (Phys. Rev. A 50, 3954), a formula with no fitted constant, on the binding and kinetic energies of Hartree–Fock orbitals from PySCF 2.15.1. Those are in def2-TZVP. The level with the largest share (96%) of the orbital that ωB97X-D3(BJ)'s ion lacks is moved to ωB97M-V's vertical ionisation energy, as is any that lies above that, and the others keep Hartree–Fock's energies, which are often too deep. The rates depend strongly on those levels, so they're rougher than the peak. It's the total over all the ions that a collision gives, but leaves out excitation followed by autoionisation. Orbitals of like energies are listed together. Atoms beyond Ne have that basis uncontracted, and SBKJC core potentials, after Huo and Kim (Chem. Phys. Lett. 319, 576). Ionisation from those cores is left out.", "on_G₀W₀'s_levels": "The same sum, on ωB97X-D3(BJ)'s orbitals in that basis, with their binding energies from PySCF's G₀W₀ (density-fitted, by analytic continuation), and with no level moved. Each estimates a band of the photoelectron spectrum, without spin–orbit coupling, though beyond about 20 eV a real band often breaks up into satellites. Levels that DFT puts deeper than 40 eV only keep DFT's energies, and are marked so. A level's make-up is Löwdin's, in the free atoms' orbitals.", "dipole_and_polarisability": "ωB97M-V without its VV10 term, in PySCF, with all electrons in x2c-TZVPPall and diffuse functions. The polarisability is the electronic part alone, from the dipole in small static fields."}, "checks_against_measurements": ["On 1 measured peak cross section of a transition metal's compound, BEB on Hartree–Fock's levels is off by 0.30 Å² (2.0%), but that is too few to judge. BEB on G₀W₀'s levels is off by 9.7%.", "The rates, and the cross sections away from the peak, aren't checked.", "On 23 measured first photoelectron bands of transition metals' compounds (mostly closed shells), G₀W₀ is off by a mean of 0.25 eV (2.6%) and at most 0.7 eV, which passes the limit of 5% that was set beforehand. Their deeper levels aren't checked.", "On 16 measured polarisabilities (of hydrides, halides, three metallocenes and OsO4), ωB97M-V is off by a mean of 0.31 Å³ (3.6%), which passes the limit of 6% that was set beforehand, as do its trends. It had no case like this one, so this counts as unchecked."], "vertical_ionisation_energy_eV": {"ωB97M-V": 7.62, "PBE0-D3(BJ)": 7.61, "r²SCAN-D4": 7.61, "B2GP-PLYP-D3(BJ)": 7.67}, "Hartree–Fock_orbitals_[binding_eV,kinetic_eV,electrons]": [[7.7, 39.9, 2, "moved to the ionisation energy"], [9.9, 33.5, 2], [10.4, 67.1, 2], [11.5, 70.4, 2], [11.9, 56.0, 2], [12.2, 66.5, 2], [14.7, 34.7, 4], [14.8, 36.8, 2], [15.2, 35.5, 2], [15.8, 34.7, 2], [16.9, 54.4, 2], [17.4, 52.0, 6], [17.8, 53.1, 2], [18.5, 49.9, 2], [19.8, 27.6, 2], [20.6, 36.1, 4], [21.9, 67.3, 4], [26.6, 41.3, 4], [32.3, 38.2, 2], [40.8, 77.4, 4], [64.8, 64.8, 6], [102.3, 43.2, 2], [307.2, 436.0, 14], [561.9, 794.4, 4]], "BEB_cross_section_Å²": {"8 eV": 0.0803, "10 eV": 0.537, "12 eV": 1.35, "15 eV": 2.98, "20 eV": 6.53, "30 eV": 12.8, "50 eV": 18.5, "70 eV": 20.1, "100 eV": 20.1, "200 eV": 16.6, "500 eV": 10.1, "1000 eV": 6.23}, "its_peak": {"eV": 83, "Å²": 20.3}, "BEB_rate_coefficient_for_Maxwellian_electrons_m³_per_s": {"kT = 2 eV": {"value": 7.7e-16, "with_the_methods'_highest_and_lowest_ionisation_energies": [7.5e-16, 7.7e-16]}, "kT = 3 eV": {"value": 4.7e-15, "with_the_methods'_highest_and_lowest_ionisation_energies": [4.7e-15, 4.8e-15]}, "kT = 5 eV": {"value": 2.7e-14, "with_the_methods'_highest_and_lowest_ionisation_energies": [2.6e-14, 2.7e-14]}, "kT = 10 eV": {"value": 1.3e-13, "with_the_methods'_highest_and_lowest_ionisation_energies": [1.3e-13, 1.3e-13]}}, "on_G₀W₀'s_levels": {"G₀W₀_levels_[binding_eV,kinetic_eV,electrons,make-up]": [[7.6, 46.8, 2, "64% C 2p, 24% Rh 4d"], [8.5, 65.8, 2, "80% Rh 4d"], [9.6, 63.5, 2, "71% Rh 4d"], [9.7, 43.0, 2, "65% C 2p, 24% Rh 4d"], [10.2, 68.0, 2, "72% Rh 4d"], [10.6, 52.2, 2, "48% Rh 4d, 44% C 2p"], [13.5, 36.3, 6, "78% C 2p"], [14.0, 37.2, 2, "68% C 2p, 24% H 1s"], [14.4, 35.7, 2, "66% C 2p, 25% H 1s"], [15.4, 53.8, 6, "64% O 2p, 29% C 2p"], [15.7, 57.3, 2, "29% O 2p, 27% Rh 4d"], [15.8, 51.3, 4, "45% O 2p, 32% C 2p"], [18.0, 27.9, 2, "53% C 2p, 28% H 1s"], [18.4, 37.6, 4, "47% C 2p, 25% C 2s"], [18.6, 68.7, 2, "45% O 2p, 23% C 2s"], [18.8, 60.4, 2, "33% O 2p, 28% C 2s"], [22.9, 42.3, 4, "55% C 2s, 29% C 2p"], [27.4, 38.8, 2, "62% C 2s, 25% C 2p"], [34.4, 78.6, 4, "57% O 2s"], [56.9, 65.3, 4, "98% Rh 4p", "DFT's"], [57.7, 64.8, 2, "97% Rh 4p", "DFT's"], [90.5, 43.9, 2, "95% Rh 4s", "DFT's"], [281.2, 435.4, 14, "99% C 1s", "DFT's"], [525.0, 793.7, 4, "100% O 1s", "DFT's"]], "BEB_cross_section_Å²": {"8 eV": 0.0853, "10 eV": 0.748, "12 eV": 2.04, "15 eV": 4.23, "20 eV": 8.96, "30 eV": 16.2, "50 eV": 22.4, "70 eV": 24.0, "100 eV": 23.7, "200 eV": 19.4, "500 eV": 11.7, "1000 eV": 7.14}, "its_peak": {"eV": 79, "Å²": 24.1}, "BEB_rate_coefficient_for_Maxwellian_electrons_m³_per_s": {"kT = 2 eV": 1.1e-15, "kT = 3 eV": 6.6e-15, "kT = 5 eV": 3.6e-14, "kT = 10 eV": 1.7e-13}, "agreement": "Its first level, at 7.56 eV, is 1% below ωB97M-V's vertical ionisation energy. Its peak is 19% above that on Hartree–Fock's levels, and its rate at kT = 3 eV is 39% above theirs."}, "in_ωB97M-V": {"dipole_moment_D": 2.36, "mean_polarisability_Å³": 17.3}, "atoms_in_ωB97X-D3(BJ)_Å": "Rh 0.000 0.000 0.000; C 1.309 -0.545 1.797; C -0.071 -0.614 2.140; C -0.685 -1.690 1.392; C 0.287 -2.214 0.524; C 1.510 -1.467 0.732; H 2.051 0.129 2.221; H -0.565 -0.024 2.912; H -1.721 -2.013 1.476; H 0.149 -3.022 -0.193; H 2.454 -1.654 0.220; C 0.576 0.375 -1.734; O 0.942 0.593 -2.795; C -1.252 1.379 -0.085; O -2.024 2.223 -0.121", "run_times": ["ωB97X-D3(BJ) relaxations of a neutral species, with its vibrations, and its single points in four functionals and with spin–orbit coupling, and its ions at that structure, its Hartree–Fock orbitals and its dipole in small fields, in PySCF (15 atoms): 1,293 s on 8 vCPUs (AMD EPYC).", "ωB97X-D3(BJ) single points of a neutral and its cation, with the neutral's Hartree–Fock orbitals and G0W0 levels, in PySCF (15 atoms): 165 s on 8 vCPUs (AMD EPYC)."]}